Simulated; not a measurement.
{"property": "formation energy and charge levels of a defect in a 2D semiconductor or insulator", "host": "monolayer ZrS₂ (1T)", "formula": "ZrS2", "defect": "As on a site of S", "symbol": "As_S", "series": ["Atoms on a site of S, in monolayer ZrS₂, with what is put in changing", "Monolayers with As on the site of an anion, with the host changing"], "method": "Plane-wave PAW DFT in our DFT code, on a free-standing monolayer that repeats only in its plane, with no symmetry and no vibrations. r²SCAN+rVV10 made 70 rough relaxations in a cell of 36 sites at one k-point, from different sites, remade bonds, random moves and net spins, and from the lowest neutral shapes among 120 relaxations in the learned potential PET-MAD and in another. r²SCAN+rVV10 relaxed the lowest few at each charge in the main cell of 108 sites at Γ, and HSE06, which has no dispersion here, relaxed the lowest few of those, and each charge's shape at the next. r²SCAN+rVV10 also tried HSE06's lowest. rev-vdW-DF2 relaxed only r²SCAN+rVV10's lowest, or failing that HSE06's. Each of these three functionals has its own lattice, which is held. Forces were brought under 0.025 eV/Å. The charges from −2 to +2 were tried. The screened hybrid is a single point on HSE06's structure. It is r²SCAN with a share of exact exchange that follows the sheet's calculated screening, from 9% at short range to 100% at long range. Spin–orbit coupling is only in the values that name it, which are single points with any moment along the normal. Each listed charge's lowest state in the main cell was tested by our DFT code's search for lower electronic states. A charged cell is corrected to a lone defect by our own form of the dielectric-slab correction (after Komsa and others, Phys. Rev. X 4, 031044), with r²SCAN+rVV10's static polarisabilities and the far atoms' potentials.", "lab_check_and_known_error": "This kind missed its lab check for levels, sites and ionisation energies, and passed it for the type of doping. The levels were measured by tunnelling in Mo and W dichalcogenides on substrates, while these sheets are free, and are themselves uncertain by 0.1 to 0.35 eV. With spin–orbit shifts added, HSE06's one-electron levels missed 21 measured depths by 0.30 eV on average (14% of the gap, against a mark of 10%), mostly by being shallower, and ordered 87% of clearly different pairs rightly. Its charge transition levels missed 12 by 0.29 eV (15%), the screened hybrid's by 0.27 (14%), and both ordered only 55% rightly. HSE06 had the measured type of doping in 24 of 26 cases, and the site, shape or spin in 10 of 14, some of them measured on thicker crystals, and two hosts' ionisation energies missed by 3% on average. Before doubtful measurements were set aside those were 25 of 29, 10 of 15 and, for three hosts, 6%. No formation energy was checked against a measurement. In r²SCAN+rVV10, and mostly in Mo and W dichalcogenides, a cell about twice as large moved formation energies and levels by 0.02 eV on average (under 1% of the mean energy or gap), though a shallow carrier's can move by 0.2. In that functional VASP repeated 49 formation energies to 0.02 eV on average (0.7% of their mean size), and 99 levels to under 0.01 eV (0.3% of the gap). In 59 cases from across this kind, a search with three times the starts found an HSE06 state that was over 0.1 eV lower (4% of a typical gap) at 10 of 195 charges, by up to 0.85 eV, though at none in a Mo or W dichalcogenide.", "definitions": "A defect counts as named while its guests stay near their sites and no other atom leaves its own by most of a bond. Other defects of the same atoms, such as swaps, weren't searched in full. Charge transition levels are thermodynamic, between the lowest shapes and spins found at each charge, and include the weakly screened energy of charging a sheet in vacuum. Of the band gaps, only the screened hybrid's and G₀W₀'s have that energy too, so a level just beyond another method's edge (a negative depth) can be inside a free sheet's gap. The screened hybrid's depths can be a few tenths of an eV too large, as its gap is mostly wider than G₀W₀'s and lacks spin–orbit coupling. A substrate or a dielectric would narrow the gap, and make donors and acceptors shallower. A carrier spreads over the cell if its mean weight on the outer half of the atoms is over 60% of that on all. A charge that is only such a carrier isn't counted, and a method that doesn't hold a charge has no value for its levels. A defect that is positive at mid-gap acts as a donor, and one that is negative as an acceptor, while a neutral one may still be a deep trap. There two charges are given where a level lies within 0.1 eV, and a neutral defect's spread carrier counts as given up. The screening length is 2π times the in-plane polarisability. One-electron levels are Kohn–Sham eigenvalues above that method's valence band, aligned by the far atoms with no charge correction. They're among the ten bands on either side of the last filled one, less those that spread over the cell. Without spin or spin–orbit coupling each holds two electrons. HSE06's solid reservoirs have r²SCAN+rVV10's cells, which are scaled to its own minimum unless they hold layers, chains or molecules. In a limit that is rich in one of the host's elements, the monolayer sets the other's, and no further compound is considered. A method in which the monolayer is unstable against its elements has no such limits. Heights count from the bent sheet, and nearest atoms are in Å from the defect's middle, with z along the normal. Moments are Hirshfeld's. A small v is a vacancy.", "notes": ["At the charge -2, r²SCAN+rVV10 didn't hold a further electron at the defect.", "The charge +3 wasn't tried, and may be stable too."], "host_values": {"lattice_constants_Å": {"HSE06": [3.678], "r²SCAN+rVV10": [3.678], "rev-vdW-DF2": [3.664]}, "bonds_in_HSE06_Å": {"Zr–S": [2.56]}, "band_gap_eV": {"HSE06": 2.05, "screened hybrid": 2.86, "r²SCAN+rVV10": 1.54, "rev-vdW-DF2": 1.14, "r²SCAN+rVV10 with spin–orbit coupling": 1.49, "G₀W₀ from r²SCAN, on HSE06's structure": 2.77}, "valence_band_from_the_vacuum_eV": {"HSE06": -7.11, "screened hybrid": -7.51, "r²SCAN+rVV10": -6.8, "rev-vdW-DF2": -6.59, "r²SCAN+rVV10 with spin–orbit coupling": -6.76}, "static_screening_length_in_r²SCAN+rVV10_Å": 122.3, "carriers_trapped_by_the_perfect_sheet": {"about": "In the same cells and methods, the sheet with no defect was searched for a pair of holes or of electrons that traps itself, from joined atoms and broken bonds, and in HSE06 for a single carrier, from a few distortions. A positive depth means that they are lower trapped than in the band, and a negative one that the state is metastable. No barrier to trapping was calculated, and none of this was checked against a measurement.", "states": [{"carriers": "two holes", "structure_in_HSE06": "Of the host's atoms, these have drawn together: S–S from 3.68 to 2.08 Å. Of the host's atoms, these have drawn apart: S–Zr from 2.56 to 3.67 Å (×2). The sheet bends by 0.3 Å across the cell.", "transition": "(+2/0)", "above_the_valence_band_eV": {"HSE06": -0.04, "screened hybrid": 0.24, "r²SCAN+rVV10": -0.44}}]}, "formation_energy_eV_per_formula_unit": {"HSE06": -5.29, "r²SCAN+rVV10": -5.19, "rev-vdW-DF2": -4.7}}, "formation_energy_when_neutral_eV": {"from solid As (R-3m) and α-S": {"HSE06": 3.06, "r²SCAN+rVV10": 3.08, "rev-vdW-DF2": 2.89}, "on the two limits": "They are lower bounds, since a guest's own compounds with the host's elements may form first, which can raise them by several eV.", "Zr-rich, with As from solid As (R-3m)": {"HSE06": 0.42, "r²SCAN+rVV10": 0.48, "rev-vdW-DF2": 0.54}, "S-rich, with As from solid As (R-3m)": {"HSE06": 3.06, "r²SCAN+rVV10": 3.08, "rev-vdW-DF2": 2.89}}, "charge_with_the_Fermi_level_at_mid_gap": {"HSE06": "+1 or -1", "screened hybrid": "-1", "r²SCAN+rVV10": "-1", "rev-vdW-DF2": "-1"}, "charges_stable_within_the_gap": {"HSE06": [2, 1, -1], "screened hybrid": [2, 1, -1]}, "charge_transition_levels": [{"transition": "(+2/+1)", "from_the_vacuum_eV": {"HSE06": -6.43, "screened hybrid": -6.45, "r²SCAN+rVV10": -6.44, "rev-vdW-DF2": -6.46, "r²SCAN+rVV10 with spin–orbit coupling": -6.44}, "above_the_valence_band_eV": {"HSE06": 0.68, "screened hybrid": 1.05, "r²SCAN+rVV10": 0.36, "rev-vdW-DF2": 0.13, "r²SCAN+rVV10 with spin–orbit coupling": 0.32}, "below_the_conduction_band_eV": {"HSE06": 1.38, "screened hybrid": 1.8, "r²SCAN+rVV10": 1.17, "rev-vdW-DF2": 1.0, "r²SCAN+rVV10 with spin–orbit coupling": 1.17}}, {"transition": "(+1/0)", "from_the_vacuum_eV": {"HSE06": -6.03, "screened hybrid": -6.19, "r²SCAN+rVV10": -6.17, "rev-vdW-DF2": -6.12, "r²SCAN+rVV10 with spin–orbit coupling": -6.17}, "above_the_valence_band_eV": {"HSE06": 1.08, "screened hybrid": 1.32, "r²SCAN+rVV10": 0.63, "rev-vdW-DF2": 0.47, "r²SCAN+rVV10 with spin–orbit coupling": 0.59}, "below_the_conduction_band_eV": {"HSE06": 0.97, "screened hybrid": 1.54, "r²SCAN+rVV10": 0.9, "rev-vdW-DF2": 0.66, "r²SCAN+rVV10 with spin–orbit coupling": 0.91}, "notes_on_the_results": {"caution": ["In HSE06 the charge 0 is never the lowest (negative U)."]}}, {"transition": "(0/-1)", "from_the_vacuum_eV": {"HSE06": -6.21, "screened hybrid": -6.25, "r²SCAN+rVV10": -6.21, "rev-vdW-DF2": -6.18, "r²SCAN+rVV10 with spin–orbit coupling": -6.21}, "above_the_valence_band_eV": {"HSE06": 0.9, "screened hybrid": 1.25, "r²SCAN+rVV10": 0.59, "rev-vdW-DF2": 0.41, "r²SCAN+rVV10 with spin–orbit coupling": 0.55}, "below_the_conduction_band_eV": {"HSE06": 1.16, "screened hybrid": 1.6, "r²SCAN+rVV10": 0.95, "rev-vdW-DF2": 0.72, "r²SCAN+rVV10 with spin–orbit coupling": 0.94}, "notes_on_the_results": {"caution": ["In HSE06 the charge 0 is never the lowest (negative U)."]}}, {"transition": "(+1/-1)", "from_the_vacuum_eV": {"HSE06": -6.12, "screened hybrid": -6.22, "r²SCAN+rVV10": -6.19, "rev-vdW-DF2": -6.15, "r²SCAN+rVV10 with spin–orbit coupling": -6.19}, "above_the_valence_band_eV": {"HSE06": 0.99, "screened hybrid": 1.29, "r²SCAN+rVV10": 0.61, "rev-vdW-DF2": 0.44, "r²SCAN+rVV10 with spin–orbit coupling": 0.57}, "below_the_conduction_band_eV": {"HSE06": 1.06, "screened hybrid": 1.57, "r²SCAN+rVV10": 0.92, "rev-vdW-DF2": 0.69, "r²SCAN+rVV10 with spin–orbit coupling": 0.93}}], "agreement_of_the_methods": "HSE06, r²SCAN+rVV10 and rev-vdW-DF2 agree on the sign of the formation energy from the elements, and span 0.19 eV, or 6% of the largest. HSE06, screened hybrid, r²SCAN+rVV10 and rev-vdW-DF2 agree on its charge at mid-gap, though a level lies close to there. From the vacuum, the 4 functionals' (+2/+1) levels span 0.03 eV, or 1% of HSE06's gap. From the vacuum, the 4 functionals' (+1/0) levels span 0.16 eV, or 8% of HSE06's gap. From the vacuum, the 4 functionals' (0/-1) levels span 0.07 eV, or 3% of HSE06's gap. From the vacuum, the 4 functionals' (+1/-1) levels span 0.10 eV, or 5% of HSE06's gap.", "states": [{"charge": 2, "method": "HSE06", "net_spin_μB": 1, "structure": "One As lies 0.59 Å outwards and 1.18 Å sideways from a site of S, with 1 S at 2.27 Å and 2 Zr at 2.80 and 3.25 Å. From it, that site's other neighbours are 1 Zr at 4.13 Å. The sheet bends by 0.4 Å across the cell.", "largest_moments_μB": ["As 0.58", "S 0.07", "S 0.06", "Zr 0.06"], "Bader_charges_e": ["As +0.01"], "one_electron_levels_in_the_gap_eV": {"HSE06": ["0.48: up, filled, 44% on As, 41% on S, 15% on Zr", "0.12: down, filled, 43% on S, 40% on As, 18% on Zr", "1.85: down, empty, 36% on Zr, 33% on S, 31% on As"], "r²SCAN+rVV10 with spin–orbit coupling": ["0.03: filled", "0.37: filled", "1.27: empty"]}, "charge_correction_eV": 1.79, "nearest_atoms": ["As 0.59 -0.05 1.71", "S 2.79 -0.02 1.14", "Zr 1.32 1.17 -0.71", "Zr -0.53 -2.24 -0.42", "Zr -2.67 1.26 -0.48", "S 1.27 -3.11 1.14", "S 1.22 3.09 1.03", "S -2.28 -3.03 1.23", "S -4.12 0.12 1.23", "S -2.37 3.12 1.16", "S -2.39 -0.99 -1.61", "S 1.25 -1.10 -1.85", "S -0.67 2.17 -1.79", "Zr 3.11 -2.19 -0.41"]}, {"charge": 1, "method": "HSE06", "net_spin_μB": 0, "structure": "One As lies 0.26 Å outwards and 0.45 Å sideways from a site of S, with 1 S at 2.29 Å and 3 Zr at 2.80 (×2) and 2.98 Å. Of the host's atoms, these have drawn apart: S–Zr from 2.56 to 3.77 Å. The sheet bends by 0.3 Å across the cell.", "Bader_charges_e": ["As -0.48"], "one_electron_levels_in_the_gap_eV": {"HSE06": ["0.16: filled, 43% on S, 38% on As, 19% on Zr", "0.43: filled, 42% on As, 37% on S, 21% on Zr"], "r²SCAN+rVV10 with spin–orbit coupling": ["0.07 (×2): filled", "0.35 (×2): filled"]}, "charge_correction_eV": 0.45, "nearest_atoms": ["As 0.00 0.00 1.51", "S -1.11 -2.00 1.44", "Zr 2.22 1.30 0.00", "Zr 0.42 -1.82 -0.57", "Zr -1.55 1.40 -0.37", "S -3.35 0.41 1.24", "S 2.10 3.36 1.46", "S 3.99 0.16 1.40", "S 0.43 2.40 -1.50", "S 2.14 -2.91 1.10", "S -1.54 3.39 1.26", "S -1.58 -0.75 -1.76", "S 2.32 -0.66 -1.65"], "next_states_found": [{"higher_by_eV": {"HSE06": 0.02}, "net_spin_μB": 0, "structure": "One As lies 0.39 Å outwards and 0.85 Å sideways from a site of S, with 1 S at 2.32 Å and 2 Zr at 2.72 and 2.82 Å. From it, that site's other neighbours are 1 Zr at 3.68 Å. Of the host's atoms, these have drawn apart: S–Zr from 2.56 to 3.10 Å. The sheet bends by 0.3 Å across the cell."}, {"higher_by_eV": {"HSE06": 0.13}, "net_spin_μB": 0, "structure": "One As lies 0.23 Å inwards and 0.33 Å sideways from a site of S, with 1 S at 2.43 Å and 3 Zr at 2.66 (×2) and 2.88 Å. The sheet bends by 0.2 Å across the cell."}]}, {"charge": 0, "method": "HSE06", "net_spin_μB": 1, "structure": "One As lies 0.12 Å outwards from a site of S, with 3 Zr at 2.69 Å.", "largest_moments_μB": ["As 0.62", "S 0.07"], "Bader_charges_e": ["As -0.84"], "one_electron_levels_in_the_gap_eV": {"HSE06": ["0.20 (×2): up, filled, 64% on S, 24% on As, 12% on Zr", "0.32 (×2): down, filled, 52% on S, 31% on As, 16% on Zr", "1.27: down, empty, 46% on As, 32% on S, 22% on Zr"], "r²SCAN+rVV10 with spin–orbit coupling": ["0.09: filled", "0.18 (×2): filled", "0.26: filled", "0.68: empty"]}, "nearest_atoms": ["As 0.00 0.00 1.57", "Zr 0.00 -2.20 0.02", "Zr -1.90 1.10 0.00", "Zr 1.87 1.08 -0.06", "S -1.81 -1.06 -1.36", "S 1.81 -1.08 -1.41", "S -0.02 2.11 -1.42", "S 1.84 3.19 1.42", "S 3.69 0.00 1.42", "S -3.71 0.00 1.46", "S -1.85 3.22 1.45", "S -1.86 -3.22 1.46", "S 1.87 -3.21 1.45"], "next_states_found": [{"higher_by_eV": {"HSE06": 0.75}, "net_spin_μB": 1, "structure": "One As lies 0.27 Å outwards and 0.44 Å sideways from a site of S, with 1 S at 2.29 Å and 3 Zr at 2.79, 2.81 and 2.99 Å. Of the host's atoms, these have drawn apart: S–Zr from 2.56 to 3.77 Å. The sheet bends by 0.3 Å across the cell."}]}, {"charge": -1, "method": "HSE06", "net_spin_μB": 0, "structure": "One As lies 0.26 Å outwards from a site of S, with 3 Zr at 2.62 Å.", "Bader_charges_e": ["As -1.14"], "one_electron_levels_in_the_gap_eV": {"HSE06": ["0.23: filled, 41% on As, 40% on S, 19% on Zr", "0.26 (×2): filled, 52% on S, 30% on As, 18% on Zr"], "r²SCAN+rVV10 with spin–orbit coupling": ["0.09 (×2): filled", "0.18 (×2): filled", "0.22 (×2): filled"]}, "charge_correction_eV": 0.44, "nearest_atoms": ["As 0.00 0.00 1.79", "Zr 0.00 -2.07 0.19", "Zr -1.80 1.04 0.19", "Zr 1.79 1.04 0.18", "S 0.00 2.11 -1.30", "S -1.83 -1.05 -1.30", "S 1.83 -1.06 -1.30", "S 1.88 -3.24 1.52", "S 3.74 -0.01 1.52", "S -1.88 -3.24 1.52", "S 1.86 3.25 1.52", "S -1.87 3.25 1.52", "S -3.75 -0.01 1.52"]}], "lowest_neutral_shapes_of_the_search": [{"method": "r²SCAN+rVV10, roughly, in the small cell", "above_the_lowest_eV": 0.0, "net_spin_μB": 1, "structure": "One As lies 0.11 Å outwards from a site of S, with 3 Zr at 2.69 Å."}, {"method": "r²SCAN+rVV10, roughly, in the small cell", "above_the_lowest_eV": 1.12, "net_spin_μB": 1, "structure": "One As lies 0.27 Å inwards and 0.35 Å sideways from a site of S, with 1 S at 2.46 Å and 3 Zr at 2.66 (×2) and 2.86 Å."}], "run_times": ["r²SCAN+rVV10 single point in our DFT code (36 atoms): 11 s on 4 vCPUs (AMD EPYC).", "r²SCAN+rVV10 rough relaxations of the search, up to eight in turn, in our DFT code, 15 runs (36 atoms): 46 to 829 s each on 4 vCPUs (AMD EPYC, Intel Xeon).", "relaxations with a learned potential, and not DFT (36 atoms): 7 s on one shared H100.", "relaxations with the learned potential PET-MAD, and not DFT (36 atoms): 60 s on 16 vCPUs (AMD EPYC).", "r²SCAN+rVV10 single point in our DFT code, 6 runs (108 atoms): 29 to 270 s each on 16 vCPUs (AMD EPYC, Intel Xeon).", "r²SCAN+rVV10 relaxation in our DFT code, 11 runs (108 atoms): 79 to 762 s each on 16 vCPUs (AMD EPYC, Intel Xeon).", "HSE06 single point in our DFT code (108 atoms): 15 s on one H200.", "HSE06 relaxation in our DFT code, 10 runs (108 atoms): 14 to 47 s each on one H100.", "HSE06 search for a lower electronic state in our DFT code, 5 runs (108 atoms): 32 to 39 s each on one H100.", "r²SCAN+rVV10 search for a lower electronic state in our DFT code, 4 runs (108 atoms): 192 to 901 s each on 16 vCPUs (AMD EPYC, Intel Xeon).", "screened hybrid single point in our DFT code (108 atoms): 24 s on one H100.", "screened hybrid single point with a search for a lower electronic state in our DFT code, 4 runs (108 atoms): 40 to 96 s each on one H100.", "rev-vdW-DF2 single point in our DFT code (108 atoms): 21 s on 16 vCPUs (AMD EPYC).", "rev-vdW-DF2 relaxation with a search for a lower electronic state in our DFT code, 4 runs (108 atoms): 92 to 230 s each on 16 vCPUs (AMD EPYC, Intel Xeon).", "r²SCAN+rVV10 spin–orbit single point in our DFT code (108 atoms): 16 s on one H200.", "r²SCAN+rVV10 spin–orbit single point with a search for a lower electronic state in our DFT code, 4 runs (108 atoms): 20 to 37 s each on one H100."]}